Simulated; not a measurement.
{"formula": "W2MoTe2S4", "space_group": "P3m1", "property": "orbital make-up of the electronic states", "method": {"name": "r²SCAN+rVV10, with Löwdin's projections of the states", "program": "our DFT code", "known_error": "In our tests on 61 crystals, our DFT code and VASP agreed within 0.05 eV on a centre and 1 point on a share nine times in ten, but another choice of orbitals often changes a share by 10 to 60% of itself, and typically moves a centre by 0.1 eV, or by 0.3 for an early metal's d and 0.7 for a metal's p."}, "notes": ["Our DFT code projects the states on free atoms' orbitals, made orthogonal by Löwdin's method, and our own script averages over energy, so counts and shares are approximate.", "A shell's centre is the mean energy of the middle 80% of its filled states, over all its element's atoms, and its marks are the means around their 10% and 90% points. Its count includes its share of the bonds, so a formally empty shell has one too.", "Energies are from the valence-band top, and states are counted down to −17 eV. A shell may have gaps between its marks, so its centre is a mean and needn't be a level. Weight in a distant band can pull a mark far out, and the centre too.", "The shares of the highest filled and the lowest empty state are means over any states that are degenerate with them. Those within 0.3 eV can differ, since a flatter band nearby can outweigh that state.", "The rest of the states lies in shells that aren't named, such as most elements' outer s, or in no orbital, as between the atoms. Most metals' empty p shells aren't projected on, so their neighbours' counts and shares take in part of that weight.", "These states are calculated without spin–orbit coupling, which would split Te 5p and W 5d, and could mix or swap the make-up of the band edges."], "caution": "The crystal's structure or ground state is in some doubt; see the notes after the results.", "structure": {"cell": {"a": 3.275, "c": 20.295}, "sites": [["W", "1a", 0, 0, 0], ["W", "1b", "1/3", "2/3", 0.3038], ["Mo", "1a", 0, 0, 0.637], ["Te", "1b", "1/3", "2/3", 0.5432], ["Te", "1b", "1/3", "2/3", 0.7307], ["S", "1a", 0, 0, 0.2285], ["S", "1a", 0, 0, 0.3791], ["S", "1b", "1/3", "2/3", 0.0753], ["S", "1b", "1/3", "2/3", 0.9247]], "relaxed_in": "r²SCAN+rVV10", "starting_structure": "a calculated one from the Alexandria database"}, "values": {"filled_shells": {"W 5d": {"electrons_per_atom": 4.9, "centre_eV": -4.58, "lower_mark_eV": null, "upper_mark_eV": -2.0}, "Mo 4d": {"electrons_per_atom": 5.5, "centre_eV": -2.62, "lower_mark_eV": -6.9, "upper_mark_eV": -0.6}, "Te 5s": {"electrons_per_atom": 1.8, "centre_eV": -11.68, "lower_mark_eV": -13.5, "upper_mark_eV": -6.1}, "Te 5p": {"electrons_per_atom": 4.0, "centre_eV": -3.65, "lower_mark_eV": -6.6, "upper_mark_eV": -1.0}, "S 3p": {"electrons_per_atom": 4.3, "centre_eV": -4.93, "lower_mark_eV": -7.3, "upper_mark_eV": -2.8}}, "shares_within_0.3_eV_of_the_valence_band_top_percent": {"Te 5p": 76, "Mo 4d": 20, "the rest": 3}, "shares_within_0.3_eV_of_the_conduction_band_bottom_percent": {"W 5d": 83, "S 3p": 7, "the rest": 10}, "shares_of_the_highest_filled_state_percent": {"Te 5p": 92, "Mo 4d": 5, "the rest": 3}, "shares_of_the_lowest_empty_state_percent": {"W 5d": 84, "S 3p": 5, "the rest": 11}}, "ground_state": {"method": "r²SCAN+rVV10", "program": "our DFT code", "energy_above_hull_meV_per_atom": 88, "magnetic_order": "none"}, "notes_on_the_results": {"notes": ["Part of W 5d lies far down, among the s bands, which pull its lower mark down to −10.1 eV, so that isn't given as a value.", "The remaining notes are on the crystal's structure and ground state.", "In r²SCAN+rVV10, a gap as narrow as this crystal's is often half the real one, or less.", "Spin–orbit coupling takes the ground state's density of states at the Fermi level from 0.00 to 0.04 per eV per atom."]}, "run_times": {"this_property": ["Our DFT code, r²SCAN+rVV10 single point with density of states (9 atoms, 432 k-points, 1,200-point k-mesh for the density of states): 26 s on 16 vCPUs (AMD EPYC)."]}}